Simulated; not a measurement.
{"formula": "SrPd3CuB", "space_group": "P6/mmm", "property": "plasma frequency and Fermi velocity", "method": {"name": "r²SCAN", "program": "The DFT code and BoltzTraP2 26.3.1", "known_error": "In our tests on 28 metals, its plasma frequencies missed the measured ones by 13% in the median and were mostly too high, most of all in the magnets Fe and FeSn, at 1.7 and 2.6 times the measured."}, "notes": ["BoltzTraP2 interpolated the bands from 231 irreducible k-points. The sums over the Fermi surface are at 300 K, without spin–orbit coupling. The plasma frequency is Drude's, unscreened. All electrons are taken to have one mean free path λ, which isn't calculated. Correlations that make electrons heavier are left out."], "values": {"plasma_frequency_eV": 3.93, "rms_fermi_velocity_1e5_m_per_s": 6.54, "resistivity_times_mean_free_path_1e-16_ohm_m2": 22.1, "lowest_plasma_frequency_eV": 2.54, "highest_plasma_frequency_eV": 5.78, "resistivity_times_mean_free_path_along_best_axis_1e-16_ohm_m2": 10.9, "resistivity_times_mean_free_path_along_worst_axis_1e-16_ohm_m2": 45.8}, "structure": {"cell": {"a": 5.558, "c": 7.2}, "sites": [["Sr", "1a", 0, 0, 0], ["Sr", "1b", 0, 0, 0.5], ["Pd", "6i", 0.5, 0, 0.2956], ["Cu", "2c", "1/3", "2/3", 0], ["B", "2d", "1/3", "2/3", 0.5]], "relaxed_in": "r²SCAN", "starting_structure": "a calculated one, made by putting other elements into a structure from the Materials Project or the Crystallography Open Database and relaxing it with the learned potential PET-OMat"}, "ground_state": {"method": "r²SCAN", "program": "dft", "energy_above_hull_meV_per_atom": 0, "magnetic_order": "none"}, "notes_on_the_results": {"notes": ["The plasma frequency is 2.54 eV in the ab plane and 5.78 along c, with a root mean square of 3.93. On their own k-mesh, these sums have 0.22 states per eV and atom at the Fermi level.", "The resistivity times λ is 45.8 × 10⁻¹⁶ Ω m² in the ab plane and 10.9 along c, with a harmonic mean of 22.1."]}, "run_times": {"this_property": ["r²SCAN single point with band energies (12 atoms, 294 k-points, bands at 48 k-points): 23 s on 4 vCPUs (AMD EPYC).", "r²SCAN single point with band energies, 4 runs (12 atoms, 294 k-points): from 11 s (bands at 95 k-points) to 28 s (bands at 320 k-points) on 16 vCPUs (AMD EPYC), summing to 85 s.", "BoltzTraP2, band interpolation and Boltzmann transport, 3 runs (12 atoms, 4 bands): from 6 s (95 irreducible k-points) to 7 s (48 irreducible k-points) on 4 vCPUs (AMD EPYC), summing to 19 s.", "Together these used 25 vCPU-minutes."]}}